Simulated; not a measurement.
{"material": "amorphous SiO₂/largely crystalline HfO₂ with an oxide layer of 75% Nb and 25% Ba", "family": "dipole layers between amorphous silica and largely crystalline hafnia", "design": {"dopant": "Nb", "codopant": "Ba", "share": 25}, "added_cations_1e14_per_cm2": {"Ba": 1.81, "Nb": 5.44}, "method": "Learned potentials made this structure. NEP89 quenched the two films, and PET-MAD relaxed them, and then, with every mass set to 25 u, melted the middle of the stack at 5000 K, held it at 3200 K for 4.5 ps, cooled it to 1400 K in 9 ps and then to 100 K, and relaxed it. r²SCAN at 500 eV (PAW, Γ point, dipole correction) then relaxed it for up to 12 steps, towards 0.12 eV/Å. Atoms tagged 0 stayed where the potentials put them, and those tagged 2 moved as one body. The undoped stacks' and crystalline oxides' values were calculated beforehand in the DFT code, with the same PAW files. A threshold shift is the vacuum step of a blank, which is the same stack with a layer of HfO₂, less this stack's.", "check_against_measurements": "This method missed its check: for six elements, differences between mean shifts were 0.32 V off, where 0.25 was allowed and predicting no change gives 0.44. That supports a large change's direction, and not its size. The other quantities are unchecked. No measured shift was compared for Ba. No measured shift was compared for Nb.", "limits": "There is no silicon channel, gate metal or fixed charge, and the layer was put at the interface by hand. The potentials have no explicit long-range electrostatics. PET-MAD's energies favour large dipoles more than r²SCAN's do, so it probably exaggerates differences between layers. The slab's free faces can set its gap. The melt's height is fixed by an assumed volume for each oxide, which the added thickness mostly repeats.", "note": "This is one small glass. Its step scatters from glass to glass by 0.6 to 1.2 V, depending on the layer, so only the mean of many is a prediction. A state's shares are as the DFT code divides it among the atoms, and another division would give other shares.", "zero_of_the_shifts": "The blank only adds HfO₂ to HfO₂, which should shift nothing, yet its vacuum step lies 0.26 ± 0.05 V from that of the stack with no layer, for an unknown cause. So the zero of these shifts is unsure by about that much, and those from the blank were mostly more negative than the measured ones.", "threshold_shift_of_all_cells_V": {"mean": -0.672, "standard_error": 0.066, "cells": 127, "mean_from_the_stack_with_no_layer": -0.406}, "r2SCAN": {"vacuum_step_hafnia_less_silica_eV": -0.264, "slab_gap_eV": 2.801, "highest_filled_state_shares": {"O": 0.95, "Si": 0.0, "Hf": 0.05, "Nb": 0.0, "Ba": 0.0}, "lowest_empty_state_shares": {"O": 0.31, "Si": 0.01, "Hf": 0.01, "Nb": 0.66, "Ba": 0.0}, "threshold_shift_V": -1.381, "largest_force_left_eV_per_angstrom": 0.07, "dopants": {"Ba": {"effective_coordination_number": 6.2, "oxygen_bond_angstrom": 2.726, "share_of_its_oxygens_on_Si": 0.54, "share_of_its_oxygens_on_Hf": 0.23}, "Nb": {"effective_coordination_number": 4.14, "oxygen_bond_angstrom": 1.884, "share_of_its_oxygens_on_Si": 0.35, "share_of_its_oxygens_on_Hf": 0.35}}, "Si_O_Si_bridges": 43, "oxygens_on_one_Si": 10, "O_O_bonds": 0}, "structure_from_the_learned_potentials": {"cell_angstrom": [10.5, 10.5, 30.0], "elements": "O O O O O O Si Si Si O O O Si O Si Si Si Si O O O O O Si O O O Si O O Si O O O Si O O O Si O O Si O O O O O Si Si O Si O O O O O Si O O Si O Si O Si Si Si O O Si O O O O Hf Hf O Hf Hf O O Hf O O O Hf O O O O O O O Hf O Hf O O O O O Hf Hf O O O Hf Hf Hf O Hf O Hf O O O Hf O Hf O O O O O Hf O O O O O Hf O O Hf O Hf O O O Hf O O Hf Hf O Nb O O Nb O O Nb O O O Ba O O O Nb O Ba O Nb Nb O O O O O", "tags": "1100110000001101000110000111010110110110110000010000101110000101010101111222211212222121212221212122212221121111211212122121111222121111111122121111111111111111111111111", "positions_angstrom": [[0.288, 6.768, 12.283], [3.358, 5.662, 11.056], [2.245, 6.961, 6.191], [9.739, 0.756, 5.404], [0.702, 1.546, 11.303], [6.411, 9.85, 10.558], [4.377, 3.445, 6.972], [8.325, 4.834, 6.752], [2.793, 5.748, 7.119], [3.972, 4.904, 6.34], [1.731, 2.239, 9.042], [9.006, 8.667, 5.732], [6.084, 3.975, 13.667], [1.705, 9.771, 15.425], [6.05, 4.673, 8.98], [6.477, 0.202, 11.934], [5.438, 9.182, 6.808], [8.047, 7.608, 6.529], [8.058, 1.578, 7.175], [2.895, 3.086, 11.345], [3.794, 8.066, 10.47], [2.16, 9.079, 7.941], [0.265, 2.458, 6.981], [9.608, 6.411, 8.763], [4.755, 3.789, 8.532], [6.856, 3.924, 10.138], [7.15, 3.303, 12.676], [2.877, 9.459, 10.618], [3.973, 8.956, 6.133], [9.394, 4.724, 12.887], [6.451, 1.424, 7.052], [8.582, 2.082, 10.778], [3.288, 3.163, 14.793], [10.213, 9.863, 7.611], [10.212, 5.361, 11.588], [0.606, 4.182, 10.863], [1.187, 9.284, 5.534], [5.537, 6.083, 9.69], [3.249, 4.459, 12.136], [9.506, 5.06, 7.865], [9.369, 5.98, 10.318], [8.573, 5.114, 14.302], [5.422, 9.258, 8.451], [1.712, 4.614, 7.591], [3.032, 2.526, 6.858], [6.487, 8.022, 6.402], [5.645, 2.652, 6.34], [3.977, 6.579, 9.871], [9.346, 2.083, 6.314], [3.34, 6.514, 8.431], [2.411, 8.58, 6.405], [6.914, 4.845, 7.599], [0.991, 3.763, 16.212], [8.411, 7.38, 8.138], [1.33, 9.346, 10.093], [5.466, 9.928, 12.898], [1.461, 2.766, 10.597], [0.404, 7.352, 8.534], [8.251, 6.157, 5.815], [1.647, 2.975, 7.613], [6.047, 0.08, 6.249], [3.912, 9.764, 13.472], [5.942, 1.275, 8.585], [7.174, 2.736, 11.168], [10.173, 9.781, 5.99], [5.388, 10.495, 9.45], [8.738, 3.546, 5.831], [3.845, 0.12, 9.979], [0.667, 8.96, 8.555], [4.728, 4.465, 12.876], [2.852, 9.711, 12.22], [5.221, 0.117, 16.409], [2.427, 2.369, 19.256], [2.084, 4.508, 23.064], [9.081, 4.502, 23.07], [0.332, 0.366, 22.772], [0.338, 7.091, 24.165], [9.292, 5.393, 19.345], [4.158, 10.047, 18.805], [7.335, 5.617, 22.785], [9.034, 0.366, 18.721], [7.335, 0.368, 22.779], [5.587, 5.948, 24.596], [0.317, 3.088, 22.581], [3.834, 1.838, 24.165], [8.193, 7.933, 12.582], [2.082, 0.698, 24.582], [10.247, 0.92, 16.717], [5.581, 3.136, 24.549], [2.042, 9.663, 21.018], [2.092, 8.391, 24.528], [3.851, 8.34, 22.576], [0.328, 1.84, 24.164], [1.955, 4.041, 21.038], [3.842, 7.094, 24.164], [7.692, 1.626, 17.824], [9.088, 8.389, 24.542], [2.301, 7.938, 19.229], [2.088, 5.952, 24.588], [2.076, 3.138, 24.531], [5.588, 9.753, 23.06], [0.566, 8.496, 20.154], [9.084, 0.693, 24.59], [3.837, 0.368, 22.77], [5.592, 8.39, 24.54], [7.258, 2.883, 20.513], [3.75, 3.384, 20.321], [5.587, 4.502, 23.073], [9.574, 8.946, 15.251], [0.324, 2.728, 20.515], [1.168, 7.106, 16.444], [7.008, 3.544, 16.865], [5.579, 0.693, 24.588], [7.236, 9.753, 18.787], [0.026, 3.709, 18.798], [7.331, 1.84, 24.172], [0.397, 1.038, 19.215], [9.083, 9.752, 23.063], [10.353, 9.844, 13.056], [9.09, 5.946, 24.594], [3.842, 3.089, 22.584], [10.085, 8.908, 18.201], [3.839, 5.615, 22.78], [5.744, 0.654, 18.359], [9.096, 9.385, 20.665], [5.647, 9.578, 21.019], [5.734, 4.387, 20.932], [9.075, 3.136, 24.548], [7.33, 3.086, 22.587], [2.086, 9.757, 23.056], [0.004, 6.646, 20.148], [0.334, 5.614, 22.779], [5.824, 5.596, 19.114], [5.55, 1.932, 19.994], [7.202, 8.462, 20.387], [8.829, 1.637, 20.358], [6.108, 5.272, 17.15], [9.139, 4.131, 20.977], [1.179, 2.258, 17.712], [7.662, 6.565, 19.87], [0.332, 8.339, 22.579], [7.34, 7.093, 24.171], [3.781, 8.808, 20.276], [7.341, 8.338, 22.582], [1.562, 3.434, 14.531], [7.487, 4.083, 18.881], [5.28, 7.488, 19.537], [10.028, 7.609, 16.731], [3.75, 0.668, 14.234], [2.019, 4.771, 13.169], [9.568, 0.517, 11.466], [4.01, 8.364, 14.22], [9.291, 6.533, 14.742], [9.371, 9.864, 10.207], [5.695, 7.276, 12.558], [7.926, 0.321, 12.599], [0.693, 1.8, 14.131], [8.489, 4.008, 15.463], [0.252, 0.112, 15.054], [2.723, 1.489, 16.691], [3.544, 8.239, 16.802], [5.874, 3.058, 14.977], [4.329, 1.657, 15.789], [9.741, 7.99, 13.342], [9.151, 6.177, 17.474], [4.013, 4.817, 19.064], [5.268, 2.482, 17.344], [5.959, 1.641, 11.328], [6.938, 5.383, 13.971]]}, "structure_after_r2SCAN": {"cell_angstrom": [10.5, 10.5, 30.0], "elements": "O O O O O O Si Si Si O O O Si O Si Si Si Si O O O O O Si O O O Si O O Si O O O Si O O O Si O O Si O O O O O Si Si O Si O O O O O Si O O Si O Si O Si Si Si O O Si O O O O Hf Hf O Hf Hf O O Hf O O O Hf O O O O O O O Hf O Hf O O O O O Hf Hf O O O Hf Hf Hf O Hf O Hf O O O Hf O Hf O O O O O Hf O O O O O Hf O O Hf O Hf O O O Hf O O Hf Hf O Nb O O Nb O O Nb O O O Ba O O O Nb O Ba O Nb Nb O O O O O", "tags": "1100110000001101000110000111010110110110110000010000101110000101010101111222211212222121212221212122212221121111211212122121111222121111111122121111111111111111111111111", "positions_angstrom": [[0.379, 6.762, 12.232], [3.418, 5.634, 11.027], [2.245, 6.961, 6.191], [9.739, 0.756, 5.404], [0.73, 1.557, 11.298], [6.474, 9.862, 10.511], [4.377, 3.445, 6.972], [8.325, 4.834, 6.752], [2.793, 5.748, 7.119], [3.972, 4.904, 6.34], [1.731, 2.239, 9.042], [9.006, 8.667, 5.732], [6.206, 3.947, 13.61], [1.816, 9.756, 15.317], [6.05, 4.673, 8.98], [6.538, 0.183, 11.904], [5.438, 9.182, 6.808], [8.047, 7.608, 6.529], [8.058, 1.578, 7.175], [2.95, 3.062, 11.332], [3.829, 8.061, 10.47], [2.16, 9.079, 7.941], [0.265, 2.458, 6.981], [9.608, 6.411, 8.763], [4.755, 3.789, 8.532], [6.871, 3.904, 10.11], [7.277, 3.287, 12.616], [2.91, 9.45, 10.625], [3.973, 8.956, 6.133], [9.483, 4.713, 12.845], [6.451, 1.424, 7.052], [8.609, 2.021, 10.68], [3.452, 3.138, 14.716], [10.213, 9.863, 7.611], [10.284, 5.366, 11.561], [0.68, 4.199, 10.825], [1.187, 9.284, 5.534], [5.564, 6.093, 9.666], [3.347, 4.434, 12.113], [9.506, 5.06, 7.865], [9.394, 5.966, 10.31], [8.684, 5.1, 14.266], [5.422, 9.258, 8.451], [1.712, 4.614, 7.591], [3.032, 2.526, 6.858], [6.487, 8.022, 6.402], [5.645, 2.652, 6.34], [4.003, 6.583, 9.86], [9.346, 2.083, 6.314], [3.34, 6.514, 8.431], [2.411, 8.58, 6.405], [6.914, 4.845, 7.599], [1.192, 3.759, 16.203], [8.411, 7.38, 8.138], [1.371, 9.331, 10.09], [5.536, 9.869, 12.838], [1.505, 2.768, 10.599], [0.404, 7.352, 8.534], [8.251, 6.157, 5.815], [1.647, 2.975, 7.613], [6.047, 0.08, 6.249], [3.988, 9.732, 13.441], [5.942, 1.275, 8.585], [7.23, 2.705, 11.117], [10.173, 9.781, 5.99], [5.405, 10.495, 9.449], [8.738, 3.546, 5.831], [3.871, 0.119, 9.988], [0.667, 8.96, 8.555], [4.854, 4.436, 12.799], [2.892, 9.708, 12.221], [5.383, 0.095, 16.34], [2.586, 2.327, 19.2], [2.235, 4.486, 22.988], [9.232, 4.48, 22.994], [0.483, 0.345, 22.696], [0.488, 7.07, 24.089], [9.45, 5.366, 19.259], [4.303, 10.012, 18.723], [7.486, 5.595, 22.709], [9.172, 0.333, 18.691], [7.486, 0.346, 22.703], [5.737, 5.926, 24.52], [0.467, 3.066, 22.505], [3.984, 1.817, 24.089], [8.288, 7.923, 12.54], [2.233, 0.677, 24.506], [10.391, 0.882, 16.684], [5.732, 3.114, 24.473], [2.196, 9.644, 20.94], [2.243, 8.37, 24.452], [4.002, 8.319, 22.501], [0.479, 1.818, 24.088], [2.112, 4.024, 20.954], [3.993, 7.072, 24.088], [7.839, 1.602, 17.772], [9.239, 8.367, 24.466], [2.452, 7.908, 19.166], [2.239, 5.93, 24.512], [2.226, 3.116, 24.455], [5.738, 9.731, 22.984], [0.718, 8.46, 20.098], [9.235, 0.672, 24.514], [3.988, 0.346, 22.694], [5.743, 8.368, 24.464], [7.413, 2.863, 20.446], [3.912, 3.366, 20.246], [5.738, 4.481, 22.997], [9.686, 8.929, 15.205], [0.489, 2.725, 20.458], [1.29, 7.1, 16.343], [7.15, 3.506, 16.817], [5.73, 0.671, 24.512], [7.382, 9.702, 18.7], [0.181, 3.683, 18.727], [7.482, 1.818, 24.096], [0.534, 1.022, 19.189], [9.234, 9.731, 22.987], [10.409, 9.845, 13.002], [9.241, 5.924, 24.518], [3.992, 3.067, 22.508], [10.261, 8.894, 18.143], [3.99, 5.594, 22.704], [5.896, 0.608, 18.304], [9.239, 9.356, 20.581], [5.797, 9.566, 20.933], [5.883, 4.37, 20.852], [9.226, 3.115, 24.472], [7.48, 3.064, 22.511], [2.236, 9.736, 22.981], [0.164, 6.609, 20.064], [0.484, 5.592, 22.703], [5.978, 5.574, 19.047], [5.699, 1.915, 19.914], [7.344, 8.428, 20.32], [8.934, 1.584, 20.309], [6.263, 5.236, 17.077], [9.289, 4.102, 20.895], [1.329, 2.214, 17.679], [7.818, 6.54, 19.786], [0.482, 8.317, 22.503], [7.49, 7.072, 24.095], [3.929, 8.788, 20.217], [7.492, 8.316, 22.506], [1.711, 3.413, 14.519], [7.644, 4.057, 18.805], [5.428, 7.457, 19.486], [10.163, 7.602, 16.681], [3.882, 0.643, 14.192], [2.149, 4.77, 13.164], [9.623, 0.481, 11.419], [4.089, 8.316, 14.159], [9.391, 6.525, 14.688], [9.446, 9.821, 10.154], [5.793, 7.237, 12.532], [7.992, 0.3, 12.554], [0.82, 1.794, 14.11], [8.628, 3.98, 15.408], [0.355, 0.109, 15.001], [2.863, 1.455, 16.626], [3.644, 8.24, 16.754], [6.014, 3.014, 14.907], [4.474, 1.638, 15.742], [9.834, 7.981, 13.308], [9.303, 6.142, 17.386], [4.171, 4.785, 18.978], [5.409, 2.454, 17.288], [6.002, 1.632, 11.335], [7.048, 5.355, 13.931]]}, "run_times": ["melt and quench of 2 cells with the learned potential PET-MAD, 64 runs (169 atoms): 2,236 to 5,344 s each on 4 vCPUs (AMD EPYC, Intel Xeon).", "r²SCAN relaxation, 127 runs (169 atoms): 127 to 1,087 s each on 16 vCPUs (AMD EPYC, Intel Xeon).", "HSE06 single point, 4 runs (169 atoms): 777 to 958 s each on 16 vCPUs (Intel Xeon)."]}